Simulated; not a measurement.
{"material": "amorphous Zr₀.₈Er₀.₂O₁.₉ on monolayer MoS₂", "family": "amorphous insulators on monolayer channels", "design": {"channel": "MoS2", "host": "Zr", "guest": "Er", "share": 0.2, "nitrogen": 0}, "what": "one periodic stack of amorphous Zr₀.₈Er₀.₂O₁.₉ and monolayer MoS₂, with two interfaces", "formula": "Er8Mo12Zr32H8O80S24", "method": "A stack is periodic, with one perfect trigonal prismatic sheet of 12 formula units between the two faces of a film of the insulator. The film was melted and quenched alone by the learned potential PET-MAD, with every mass set to 25 u, and four hydrogens on each face, which extra anions balance (two H₂O in an oxide). Restraints kept it within 21 Å, the anions apart, and each hydrogen on an anion near its face. That potential, with D3's dispersion, laid the sheet on the film and set the stack's height. Then r²SCAN+rVV10 relaxed its atoms for up to about eight steps at Γ, and r²SCAN at one other k-point lined up the sheet and the film's middle by the potentials at their atoms. The insulator's edges are medians over 6 cells of the glass alone, which PET-MAD quenched and r²SCAN relaxed. They are from PBE0 with 1/ε∞ of exact exchange, in one snapshot of PET-MAD's zero-point and 300 K vibrations. The sheet is cut from the 2H crystal, as r²SCAN+rVV10 relaxes that. Its edges are the free sheet's in HSE06, each moved as spin–orbit coupling moves r²SCAN's. The code is our DFT code, but for the crystal, the spin–orbit shifts and the glass's ε∞, which are VASP's.", "check_against_measurements": {"summary": "This method failed its check, against 20 barriers for holes by photoemission on MoS₂ and WS₂ of one or more layers. A change of insulator was 1.31 eV off (root mean square), where 0.5 was allowed and predicting no change gives 1.28. The values were 1.0 eV off, and the worst, one each of TiO₂ and ZnO, 2.5 eV. Three changes of channel on silica were 0.95 eV off, against 0.57. Six conduction edges by internal photoemission were from 0.4 eV too low to 1.4 eV too high. These figures are from before hydrogen was tethered to the anions in the melt. The channel's gap, which the barrier for electrons subtracts, is unchecked, as are the density, the permittivity and the bonds.", "properties": {}}, "known_limit": "Where our DFT code holds a lanthanide's 4f shell in the core, it uses pslibrary's PAW files with an added f projector. That projector was set by agreement with VASP, so a repeat in VASP isn't wholly independent.", "caveats": ["The barriers rest on the dipoles of the film's faces, which the potential and the assumed amount of hydrogen set, and the standard errors leave that out. The potential feels no long-range field, and nothing keeps a film unpolarised. So a stack's barriers are for the film's middle, between faces whose own can differ by 2 eV. An insulator that is grown on a sheet may meet it quite differently, and its screening of the sheet's gap isn't included.", "A stack has a gap if r²SCAN gives it over 0.3 eV at its one k-point. The others are averaged in, and the mean is unsound if they are the majority.", "The learned potential treated Er as Y. DFT has Er with its 4f shell in the core, so the edges leave out any 4f levels.", "By our own rule, a cell is partly crystallised if its cations' strongest Bragg peak is over half a perfect crystal's. Glassy ones have 0.15 to 0.4 of it, and some lie between.", "The hybrid's gaps of these glasses can miss those of real films by about 2 eV either way. Silica's is 9.9 eV against a measured 8.9 (Afanas'ev and Stesmans, 2000).", "The quick quench leaves defects in some films, such as molecules of water, or silicon with under four anions."], "against_photoemission": "This very pair wasn't compared. In the check's ZrO₂ on monolayer MoS₂, the barrier for holes is 1.51 eV below one group's measured value. In the check's ZrO₂ on multilayer MoS₂, the barrier for holes is 0.23 eV above one group's measured value. Those two groups' measurements conflict by about 1.7 eV, once the calculated change with thickness is allowed for. This design may miss by another amount.", "this_stack": {"electron_barrier_ev": 1.41, "hole_barrier_ev": 2.094, "r2scan_gap_at_one_k_point_ev": 2.137}, "mean_of_all_stacks": {"electron_barrier_ev": 2.247, "hole_barrier_ev": 1.257, "percent_with_a_gap": 100.0}, "partly_crystallised": false, "strongest_bragg_peak_of_the_cations": 0.309, "closest_pair_across_without_hydrogen": {"atoms": "S–O", "angstrom": 2.9}, "hydrogens_on_no_anion": 0, "oxygens_with_two_or_more_hydrogens": 0, "quench_ps": 13.8, "structure_from_learned_potential": {"lattice_angstrom": [[11.0, 0.0, 0.0], [-5.5, 9.526, 0.0], [0.0, 0.0, 25.582]], "sites_fractional": [["Mo", 0.1571, 0.6601, 0.0641], ["S", 0.823, 0.3271, 0.0026], ["S", 0.8249, 0.3271, 0.1239], ["Mo", 0.3218, 0.9925, 0.0638], ["S", 0.9904, 0.6595, 0.0034], ["S", 0.9903, 0.6603, 0.1247], ["Mo", 0.1549, 0.1594, 0.0639], ["S", 0.8224, 0.8254, 0.0028], ["S", 0.8231, 0.8274, 0.1242], ["Mo", 0.3221, 0.4928, 0.0641], ["S", 0.9894, 0.1597, 0.0026], ["S", 0.9884, 0.1601, 0.1241], ["Mo", 0.4894, 0.8267, 0.0639], ["S", 0.1571, 0.494, 0.003], ["S", 0.1556, 0.4928, 0.1246], ["Mo", 0.4867, 0.3242, 0.0647], ["S", 0.1565, 0.994, 0.0032], ["S", 0.1558, 0.9935, 0.1247], ["Mo", 0.6551, 0.6594, 0.0642], ["S", 0.3218, 0.326, 0.0034], ["S", 0.3206, 0.326, 0.1251], ["Mo", 0.8228, 0.9937, 0.0633], ["S", 0.489, 0.6595, 0.0034], ["S", 0.4889, 0.6599, 0.1248], ["Mo", 0.6561, 0.1598, 0.0636], ["S", 0.3231, 0.8265, 0.0032], ["S", 0.3232, 0.827, 0.1247], ["Mo", 0.8236, 0.4927, 0.0641], ["S", 0.4883, 0.1595, 0.0031], ["S", 0.4876, 0.1581, 0.1244], ["Mo", 0.9903, 0.8267, 0.0637], ["S", 0.6534, 0.4904, 0.0048], ["S", 0.6558, 0.4925, 0.1251], ["Mo", 0.9899, 0.3265, 0.0632], ["S", 0.6557, 0.9929, 0.0028], ["S", 0.6568, 0.9936, 0.1243], ["O", 0.6607, 0.2072, 0.22], ["Zr", 0.58, 0.7863, 0.351], ["Zr", 0.061, 0.2929, 0.4707], ["O", 0.1693, 0.6776, 0.3868], ["O", 0.0407, 0.0853, 0.3043], ["Er", 0.5703, 0.9683, 0.6119], ["Er", 0.8968, 0.0478, 0.6722], ["Zr", 0.2441, 0.3581, 0.6594], ["O", 0.9306, 0.7183, 0.6895], ["Zr", 0.8611, 0.7579, 0.8639], ["O", 0.245, 0.4265, 0.2938], ["O", 0.1231, 0.4251, 0.3986], ["Zr", 0.7213, 0.7786, 0.5478], ["O", 0.0432, 0.2973, 0.6854], ["O", 0.99, 0.1965, 0.5452], ["O", 0.8938, 0.4759, 0.5627], ["Zr", 0.055, 0.9176, 0.3137], ["O", 0.8477, 0.1196, 0.7673], ["O", 0.7615, 0.8574, 0.8471], ["O", 0.7453, 0.4519, 0.661], ["O", 0.0994, 0.7903, 0.5958], ["O", 0.3957, 0.2811, 0.6673], ["Zr", 0.7576, 0.615, 0.3481], ["O", 0.1892, 0.4183, 0.5938], ["O", 0.4875, 0.9938, 0.5315], ["Zr", 0.8616, 0.9528, 0.4321], ["O", 0.5617, 0.7745, 0.59], ["O", 0.8672, 0.7689, 0.2794], ["Zr", 0.0458, 0.0489, 0.5497], ["O", 0.0456, 0.5514, 0.652], ["O", 0.8796, 0.4399, 0.7481], ["Zr", 0.9154, 0.6211, 0.6169], ["O", 0.4671, 0.3184, 0.2747], ["Zr", 0.0836, 0.4922, 0.7312], ["O", 0.7687, 0.577, 0.8994], ["Zr", 0.2922, 0.6058, 0.4258], ["O", 0.3603, 0.9467, 0.6121], ["O", 0.5402, 0.6005, 0.5102], ["O", 0.2889, 0.544, 0.6957], ["O", 0.978, 0.7118, 0.3516], ["O", 0.1902, 0.9007, 0.2604], ["Zr", 0.5674, 0.4853, 0.4529], ["O", 0.4395, 0.8373, 0.6833], ["O", 0.5067, 0.7226, 0.7717], ["O", 0.0311, 0.9397, 0.4013], ["Zr", 0.0652, 0.2053, 0.7857], ["O", 0.055, 0.8875, 0.8859], ["O", 0.9094, 0.8772, 0.5022], ["Zr", 0.3019, 0.0895, 0.628], ["O", 0.6351, 0.4111, 0.787], ["O", 0.5058, 0.241, 0.5888], ["O", 0.4882, 0.1543, 0.745], ["O", 0.1669, 0.6225, 0.2855], ["O", 0.2285, 0.9434, 0.6904], ["Er", 0.7702, 0.213, 0.392], ["O", 0.1081, 0.1335, 0.475], ["O", 0.0193, 0.0214, 0.7388], ["O", 0.5897, 0.1364, 0.4499], ["O", 0.5092, 0.8383, 0.2923], ["O", 0.5783, 0.9994, 0.8022], ["O", 0.8688, 0.926, 0.5977], ["O", 0.2362, 0.9552, 0.358], ["O", 0.7779, 0.6096, 0.4409], ["Zr", 0.6312, 0.2905, 0.2826], ["Zr", 0.6925, 0.9132, 0.7855], ["Zr", 0.0952, 0.7938, 0.4213], ["O", 0.088, 0.1456, 0.8535], ["O", 0.8722, 0.4532, 0.4026], ["O", 0.7356, 0.6162, 0.5857], ["O", 0.2673, 0.2827, 0.3701], ["Zr", 0.7822, 0.5506, 0.7362], ["Zr", 0.5791, 0.4362, 0.6234], ["O", 0.1806, 0.708, 0.736], ["Zr", 0.5078, 0.6867, 0.6994], ["O", 0.7062, 0.866, 0.705], ["O", 0.769, 0.8008, 0.3775], ["O", 0.4104, 0.2782, 0.4689], ["Zr", 0.4973, 0.187, 0.5104], ["O", 0.951, 0.1589, 0.4065], ["O", 0.2091, 0.93, 0.7999], ["Zr", 0.2303, 0.7578, 0.656], ["O", 0.8947, 0.3208, 0.4795], ["Er", 0.7144, 0.2367, 0.7906], ["O", 0.5954, 0.6262, 0.3084], ["Er", 0.9556, 0.3364, 0.602], ["Er", 0.3802, 0.9249, 0.7619], ["Er", 0.2549, 0.1194, 0.4172], ["O", 0.0915, 0.3962, 0.7936], ["Zr", 0.0898, 0.2731, 0.3352], ["Zr", 0.455, 0.3138, 0.7465], ["Zr", 0.3634, 0.5853, 0.5563], ["O", 0.1367, 0.1332, 0.6272], ["O", 0.2726, 0.9401, 0.4623], ["O", 0.2478, 0.0494, 0.5495], ["Zr", 0.8663, 0.4906, 0.4824], ["O", 0.247, 0.4695, 0.4904], ["O", 0.2648, 0.2936, 0.7507], ["O", 0.6565, 0.3917, 0.5019], ["O", 0.579, 0.5257, 0.7054], ["O", 0.7486, 0.2807, 0.8682], ["O", 0.4294, 0.8115, 0.3933], ["O", 0.9289, 0.3156, 0.3214], ["O", 0.7772, 0.135, 0.631], ["O", 0.4396, 0.508, 0.6171], ["O", 0.8028, 0.4815, 0.3018], ["O", 0.6924, 0.9036, 0.4911], ["O", 0.0602, 0.6844, 0.4894], ["O", 0.3629, 0.7424, 0.4909], ["Er", 0.3229, 0.8396, 0.3157], ["Zr", 0.0665, 0.8713, 0.7455], ["Zr", 0.4209, 0.4305, 0.3211], ["O", 0.6007, 0.1613, 0.3368], ["O", 0.4533, 0.5865, 0.397], ["Zr", 0.9944, 0.519, 0.3383], ["O", 0.5786, 0.4354, 0.3752], ["O", 0.2791, 0.6982, 0.5847], ["O", 0.69, 0.9759, 0.3979], ["O", 0.8911, 0.7152, 0.7903], ["Zr", 0.2549, 0.8439, 0.5366], ["Zr", 0.5376, 0.931, 0.4591], ["H", 0.8058, 0.7834, 0.2568], ["H", 0.1591, 0.8632, 0.2258], ["H", 0.2052, 0.5608, 0.277], ["H", 0.6782, 0.1337, 0.2096], ["H", 0.7946, 0.3694, 0.8859], ["H", 0.131, 0.9085, 0.8605], ["H", 0.0839, 0.0673, 0.8726], ["H", 0.6806, 0.493, 0.9048]]}, "structure_after_r2scan": {"lattice_angstrom": [[11.0, 0.0, 0.0], [-5.5, 9.526, 0.0], [0.0, 0.0, 25.582]], "sites_fractional": [["Mo", 0.1483, 0.6417, 0.0706], ["S", 0.8151, 0.309, 0.009], ["S", 0.817, 0.3095, 0.1306], ["Mo", 0.3148, 0.9748, 0.0704], ["S", 0.9819, 0.6418, 0.0093], ["S", 0.9817, 0.642, 0.1317], ["Mo", 0.1481, 0.1418, 0.0708], ["S", 0.8144, 0.8077, 0.0092], ["S", 0.8153, 0.8088, 0.1315], ["Mo", 0.3151, 0.4752, 0.071], ["S", 0.9821, 0.1415, 0.0092], ["S", 0.9812, 0.1421, 0.1315], ["Mo", 0.4818, 0.8084, 0.0709], ["S", 0.1495, 0.4758, 0.0094], ["S", 0.1477, 0.4747, 0.1317], ["Mo", 0.4807, 0.3076, 0.0712], ["S", 0.1487, 0.9757, 0.0096], ["S", 0.1479, 0.9745, 0.1316], ["Mo", 0.648, 0.6413, 0.0709], ["S", 0.3149, 0.3084, 0.0099], ["S", 0.3143, 0.3082, 0.1323], ["Mo", 0.8152, 0.9754, 0.0703], ["S", 0.4817, 0.6417, 0.0099], ["S", 0.4818, 0.6418, 0.1321], ["Mo", 0.6484, 0.1424, 0.0704], ["S", 0.3153, 0.8082, 0.0096], ["S", 0.3147, 0.8083, 0.1319], ["Mo", 0.8152, 0.4753, 0.0705], ["S", 0.4812, 0.1421, 0.0095], ["S", 0.4806, 0.1404, 0.1313], ["Mo", 0.9817, 0.8082, 0.0703], ["S", 0.6464, 0.4733, 0.0104], ["S", 0.6485, 0.4745, 0.1322], ["Mo", 0.9823, 0.3088, 0.0699], ["S", 0.648, 0.9751, 0.0095], ["S", 0.649, 0.9759, 0.1315], ["O", 0.6544, 0.1912, 0.225], ["Zr", 0.5834, 0.7952, 0.3484], ["Zr", 0.0671, 0.3006, 0.4691], ["O", 0.1736, 0.6865, 0.3849], ["O", 0.0405, 0.0902, 0.303], ["Er", 0.5717, 0.9727, 0.6119], ["Er", 0.8967, 0.0552, 0.6687], ["Zr", 0.2457, 0.3639, 0.6577], ["O", 0.932, 0.7194, 0.6876], ["Zr", 0.8526, 0.7571, 0.8615], ["O", 0.2471, 0.428, 0.2909], ["O", 0.1267, 0.4333, 0.3964], ["Zr", 0.7258, 0.7859, 0.5464], ["O", 0.0429, 0.3021, 0.6829], ["O", 0.9909, 0.2041, 0.5428], ["O", 0.9006, 0.4802, 0.5606], ["Zr", 0.0572, 0.9239, 0.3129], ["O", 0.8457, 0.1258, 0.7625], ["O", 0.7635, 0.8641, 0.8416], ["O", 0.7464, 0.4543, 0.6582], ["O", 0.1023, 0.7927, 0.5947], ["O", 0.3973, 0.2883, 0.6649], ["Zr", 0.7613, 0.6228, 0.3463], ["O", 0.1923, 0.4242, 0.5915], ["O", 0.4934, 0.9986, 0.5312], ["Zr", 0.8624, 0.9575, 0.43], ["O", 0.5665, 0.7829, 0.5892], ["O", 0.8726, 0.7745, 0.2771], ["Zr", 0.0497, 0.0577, 0.5479], ["O", 0.0476, 0.554, 0.6498], ["O", 0.8782, 0.4392, 0.7456], ["Zr", 0.9179, 0.6242, 0.615], ["O", 0.4716, 0.3232, 0.2747], ["Zr", 0.0843, 0.4974, 0.7291], ["O", 0.7518, 0.5775, 0.8974], ["Zr", 0.2959, 0.6132, 0.4237], ["O", 0.3647, 0.9546, 0.6112], ["O", 0.5416, 0.6023, 0.5105], ["O", 0.2888, 0.5522, 0.6933], ["O", 0.9818, 0.7208, 0.3515], ["O", 0.1954, 0.9057, 0.2612], ["Zr", 0.5709, 0.4906, 0.4518], ["O", 0.4399, 0.844, 0.6821], ["O", 0.5183, 0.7186, 0.7664], ["O", 0.0376, 0.9503, 0.4008], ["Zr", 0.0618, 0.2082, 0.7817], ["O", 0.0455, 0.886, 0.8847], ["O", 0.9131, 0.8876, 0.5004], ["Zr", 0.3033, 0.0949, 0.6264], ["O", 0.6349, 0.4102, 0.7845], ["O", 0.5046, 0.2477, 0.5862], ["O", 0.4876, 0.1584, 0.7396], ["O", 0.1706, 0.629, 0.2847], ["O", 0.2277, 0.9479, 0.6886], ["Er", 0.7796, 0.2226, 0.393], ["O", 0.121, 0.1467, 0.4744], ["O", 0.0131, 0.0221, 0.7351], ["O", 0.6029, 0.1447, 0.4507], ["O", 0.5085, 0.8467, 0.2909], ["O", 0.5741, 0.0008, 0.7955], ["O", 0.8726, 0.9336, 0.5961], ["O", 0.2402, 0.9621, 0.3578], ["O", 0.7802, 0.6194, 0.4406], ["Zr", 0.6367, 0.296, 0.2834], ["Zr", 0.6898, 0.9159, 0.7801], ["Zr", 0.1048, 0.8064, 0.4201], ["O", 0.0851, 0.1474, 0.8491], ["O", 0.8715, 0.4613, 0.4007], ["O", 0.7403, 0.6225, 0.5838], ["O", 0.2702, 0.2898, 0.3691], ["Zr", 0.7823, 0.5515, 0.7343], ["Zr", 0.5815, 0.4428, 0.6214], ["O", 0.1798, 0.714, 0.7344], ["Zr", 0.5103, 0.6912, 0.6929], ["O", 0.7037, 0.878, 0.698], ["O", 0.7761, 0.8114, 0.3737], ["O", 0.4163, 0.2817, 0.4663], ["Zr", 0.5031, 0.1917, 0.5084], ["O", 0.9553, 0.1648, 0.4055], ["O", 0.209, 0.937, 0.7969], ["Zr", 0.2314, 0.7626, 0.6546], ["O", 0.9014, 0.3311, 0.4754], ["Er", 0.7117, 0.2366, 0.7851], ["O", 0.5984, 0.6339, 0.3065], ["Er", 0.9595, 0.3415, 0.6006], ["Er", 0.377, 0.9329, 0.7575], ["Er", 0.2587, 0.1282, 0.4157], ["O", 0.094, 0.4006, 0.7907], ["Zr", 0.0925, 0.2787, 0.3333], ["Zr", 0.4541, 0.318, 0.7439], ["Zr", 0.3667, 0.5923, 0.5546], ["O", 0.1391, 0.142, 0.6252], ["O", 0.2846, 0.9531, 0.4611], ["O", 0.2449, 0.0493, 0.5489], ["Zr", 0.8712, 0.4996, 0.4809], ["O", 0.2513, 0.4777, 0.4883], ["O", 0.2622, 0.2968, 0.7463], ["O", 0.6617, 0.3977, 0.4999], ["O", 0.5832, 0.5282, 0.703], ["O", 0.7468, 0.2753, 0.8617], ["O", 0.4319, 0.8187, 0.391], ["O", 0.9308, 0.3218, 0.3214], ["O", 0.7796, 0.142, 0.6277], ["O", 0.444, 0.5206, 0.6186], ["O", 0.8081, 0.4908, 0.3], ["O", 0.6911, 0.902, 0.4879], ["O", 0.0665, 0.6951, 0.4878], ["O", 0.3661, 0.7485, 0.4893], ["Er", 0.3213, 0.8422, 0.3151], ["Zr", 0.0641, 0.8746, 0.7437], ["Zr", 0.4242, 0.4372, 0.3191], ["O", 0.6098, 0.1791, 0.3411], ["O", 0.4572, 0.5955, 0.3948], ["Zr", 0.9967, 0.5259, 0.3374], ["O", 0.5828, 0.4454, 0.3739], ["O", 0.2862, 0.707, 0.5839], ["O", 0.6938, 0.9847, 0.3957], ["O", 0.8898, 0.7161, 0.7885], ["Zr", 0.2605, 0.8511, 0.5356], ["Zr", 0.5408, 0.9373, 0.4572], ["H", 0.8123, 0.7864, 0.2529], ["H", 0.1689, 0.8748, 0.2256], ["H", 0.2073, 0.5683, 0.2733], ["H", 0.667, 0.1112, 0.2216], ["H", 0.8057, 0.3423, 0.8873], ["H", 0.1258, 0.9094, 0.8616], ["H", 0.0756, 0.0691, 0.8698], ["H", 0.6831, 0.48, 0.8937]]}, "definitions": "The barrier for holes is the channel's valence edge less the insulator's, and that for electrons is the insulator's conduction edge less the channel's. By our own rule, the glass's valence edge passes over one filled level for every 20 anions, which in oxides usually puts it 0.2 to 0.7 eV under the highest, and with nitrogen can put it further. Its conduction edge passes over up to as many empty levels that are spread over fewer than ten atoms.", "run_times": ["r²SCAN and HSE06 on the channel in our DFT code, 2 runs (3 to 12 atoms): 8 to 30 s each on 16 vCPUs (AMD EPYC, Intel Xeon).", "melt, quench and vibrations of the glass with PET-MAD, 6 runs (87 atoms): 1,726 to 1,826 s each on 4 vCPUs (AMD EPYC).", "r²SCAN relaxation of the glass in our DFT code, 6 runs (87 atoms): 86 to 186 s each on 16 vCPUs (AMD EPYC).", "levels of the glass in our DFT code, once with HSE06 and twice with dielectric-dependent PBE0, 6 runs (87 atoms): 162 to 444 s each on 16 vCPUs (AMD EPYC, Intel Xeon).", "melt and quench of the film with PET-MAD, 16 runs (128 atoms): 2,053 to 2,733 s each on 4 vCPUs (AMD EPYC).", "relaxation of the sheet on the film with PET-MAD and D3, 16 runs (164 atoms): 289 to 742 s each on 4 vCPUs (AMD EPYC, Intel Xeon).", "r²SCAN+rVV10 relaxation of the stack in our DFT code, 16 runs (164 atoms): 76 to 183 s each on 16 vCPUs (AMD EPYC, Intel Xeon)."]}